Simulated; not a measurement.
{"material": "amorphous SiO₂/largely crystalline HfO₂ with an oxide layer of 50% Ga and 50% Po", "family": "dipole layers between amorphous silica and largely crystalline hafnia", "design": {"dopant": "Ga", "codopant": "Po", "share": 50}, "added_cations_1e14_per_cm2": {"Ga": 3.63, "Po": 3.63}, "method": "Learned potentials made this structure. NEP89 quenched the two films, and PET-MAD relaxed them, and then, with every mass set to 25 u, melted the middle of the stack at 5000 K, held it at 3200 K for 4.5 ps, cooled it to 1400 K in 9 ps and then to 100 K, and relaxed it. r²SCAN at 500 eV (PAW, Γ point, dipole correction) then relaxed it for up to 12 steps, towards 0.12 eV/Å. Atoms tagged 0 stayed where the potentials put them, and those tagged 2 moved as one body. The undoped stacks' and crystalline oxides' values were calculated beforehand in the DFT code, with the same PAW files. A threshold shift is the vacuum step of a blank, which is the same stack with a layer of HfO₂, less this stack's.", "check_against_measurements": "This method missed its check: for six elements, differences between mean shifts were 0.32 V off, where 0.25 was allowed and predicting no change gives 0.44. That supports a large change's direction, and not its size. The other quantities are unchecked. No measured shift was compared for Ga. No measured shift was compared for Po.", "limits": "There is no silicon channel, gate metal or fixed charge, and the layer was put at the interface by hand. The potentials have no explicit long-range electrostatics. PET-MAD's energies favour large dipoles more than r²SCAN's do, so it probably exaggerates differences between layers. The slab's free faces can set its gap. The melt's height is fixed by an assumed volume for each oxide, which the added thickness mostly repeats.", "note": "This is one small glass. Its step scatters from glass to glass by 0.6 to 1.2 V, depending on the layer, so only the mean of many is a prediction. A state's shares are as the DFT code divides it among the atoms, and another division would give other shares.", "zero_of_the_shifts": "The blank only adds HfO₂ to HfO₂, which should shift nothing, yet its vacuum step lies 0.26 ± 0.05 V from that of the stack with no layer, for an unknown cause. So the zero of these shifts is unsure by about that much, and those from the blank were mostly more negative than the measured ones.", "threshold_shift_of_all_cells_V": {"mean": -0.516, "standard_error": 0.066, "cells": 127, "mean_from_the_stack_with_no_layer": -0.252}, "r2SCAN": {"vacuum_step_hafnia_less_silica_eV": -0.531, "slab_gap_eV": 2.773, "highest_filled_state_shares": {"O": 0.94, "Si": 0.0, "Hf": 0.06, "Po": 0.0, "Ga": 0.0}, "lowest_empty_state_shares": {"O": 0.48, "Si": 0.02, "Hf": 0.07, "Po": 0.43, "Ga": 0.01}, "threshold_shift_V": -1.143, "largest_force_left_eV_per_angstrom": 0.052, "dopants": {"Ga": {"effective_coordination_number": 4.37, "oxygen_bond_angstrom": 1.881, "share_of_its_oxygens_on_Si": 0.18, "share_of_its_oxygens_on_Hf": 0.82}, "Po": {"effective_coordination_number": 3.82, "oxygen_bond_angstrom": 2.094, "share_of_its_oxygens_on_Si": 0.18, "share_of_its_oxygens_on_Hf": 0.82}}, "Si_O_Si_bridges": 41, "oxygens_on_one_Si": 14, "O_O_bonds": 0}, "structure_from_the_learned_potentials": {"cell_angstrom": [10.5, 10.5, 29.0], "elements": "O O O Si O O O Si Si Si O O O O Si O O O O O O O O O O Si Si O O O Si Si O Si O O Si O O O Si Si Si O Si O O Si O O O O O O O O Si O Si O O Si Si O Si O Si Si O Si O O O Hf O O Hf O O Hf O O O Hf O O Hf Hf Hf O O Hf Hf O O O Hf Hf O O O O O O O Hf O Hf Hf Hf O O O O O O O Hf O O Hf O O Hf O Hf O O O Hf Hf O Hf O O O O O O O O Hf Hf O O Po O Ga Ga Ga O O O O O O Po O O Ga O Po O O O Po", "tags": "1001110110101101100000101001101011100010000010100111001000101100001101112212211111121222211122112122221221111212122211112211211111112121122221211111111111111111111111", "positions_angstrom": [[6.252, 9.52, 12.13], [8.244, 7.063, 5.036], [1.873, 1.411, 6.855], [2.333, 3.176, 10.923], [0.136, 7.745, 17.248], [2.26, 6.2, 10.047], [1.326, 9.439, 7.124], [7.196, 5.847, 10.948], [10.176, 2.8, 9.44], [7.905, 9.722, 8.332], [5.126, 2.934, 12.548], [9.821, 8.393, 6.314], [8.516, 6.505, 11.667], [1.197, 3.149, 9.799], [4.308, 3.884, 6.245], [0.839, 10.273, 11.45], [5.93, 3.013, 9.808], [9.495, 9.501, 8.661], [7.973, 9.884, 5.121], [5.726, 4.216, 5.521], [7.394, 2.097, 5.388], [3.8, 10.243, 7.35], [10.147, 1.509, 13.034], [7.485, 3.846, 7.438], [7.434, 5.804, 9.33], [7.238, 3.66, 5.825], [0.405, 1.994, 6.605], [2.664, 1.607, 11.354], [7.111, 4.34, 11.631], [1.698, 5.361, 7.591], [4.242, 7.761, 15.223], [2.68, 9.256, 7.972], [3.641, 3.886, 10.32], [2.395, 10.459, 10.983], [9.655, 1.707, 10.499], [7.784, 0.582, 7.451], [1.443, 4.853, 6.061], [3.001, 4.612, 5.55], [1.667, 4.998, 17.57], [8.394, 4.509, 5.046], [8.338, 4.94, 8.296], [3.43, 1.327, 7.245], [1.965, 6.646, 8.53], [0.536, 7.417, 8.588], [7.236, 10.407, 11.276], [4.382, 4.26, 7.848], [9.313, 4.151, 9.341], [0.031, 8.687, 7.717], [7.431, 8.528, 7.293], [2.397, 9.924, 9.441], [3.44, 9.541, 11.743], [8.781, 10.102, 11.777], [0.649, 3.451, 5.968], [0.347, 5.81, 5.258], [7.109, 9.94, 9.706], [4.195, 2.248, 6.158], [9.213, 5.822, 5.573], [9.158, 5.789, 7.2], [6.294, 2.935, 11.402], [9.852, 1.128, 5.724], [2.954, 9.32, 19.47], [10.01, 0.664, 11.681], [8.248, 0.815, 5.897], [3.086, 7.684, 7.912], [8.273, 8.459, 5.878], [10.147, 2.132, 8.0], [2.15, 5.939, 11.661], [4.505, 3.286, 9.124], [3.798, 1.894, 8.717], [0.522, 1.685, 14.387], [3.382, 6.631, 12.37], [5.92, 6.755, 11.234], [9.18, 1.046, 21.688], [5.256, 9.883, 22.389], [8.307, 6.99, 18.252], [3.982, 2.74, 23.586], [5.455, 6.203, 22.076], [9.452, 7.936, 21.102], [3.093, 1.296, 16.615], [9.141, 6.376, 16.624], [4.677, 3.355, 15.451], [8.398, 2.068, 18.686], [5.536, 2.395, 19.62], [2.876, 7.766, 23.333], [5.787, 7.175, 18.954], [1.088, 4.416, 21.893], [5.349, 2.67, 22.046], [7.809, 1.003, 23.224], [0.418, 6.412, 21.876], [7.117, 4.597, 19.144], [0.88, 0.108, 14.918], [6.581, 0.769, 19.281], [2.635, 4.419, 23.196], [3.436, 9.721, 23.781], [8.925, 3.802, 21.424], [9.158, 4.392, 17.261], [0.017, 2.614, 22.153], [4.594, 2.419, 17.677], [6.055, 8.152, 22.878], [6.904, 5.991, 23.573], [3.842, 4.323, 21.55], [6.37, 4.389, 21.669], [10.349, 5.31, 19.722], [8.77, 9.524, 23.186], [1.181, 8.361, 22.423], [10.39, 9.723, 16.475], [2.85, 2.468, 18.845], [4.793, 8.104, 12.197], [8.872, 3.998, 19.393], [8.03, 7.625, 22.748], [0.635, 10.002, 19.755], [9.178, 2.673, 23.706], [0.251, 2.561, 19.956], [1.504, 2.749, 23.758], [1.606, 6.174, 23.637], [1.16, 0.757, 22.218], [5.918, 9.441, 20.226], [7.645, 8.199, 19.605], [7.419, 3.404, 15.045], [8.694, 0.472, 16.194], [10.267, 9.853, 21.624], [3.909, 7.793, 21.674], [1.91, 9.539, 17.118], [8.48, 2.567, 16.492], [6.193, 0.06, 23.964], [3.888, 2.197, 13.96], [8.498, 10.113, 19.727], [0.26, 0.826, 17.673], [5.384, 7.762, 14.07], [4.675, 8.784, 18.541], [2.29, 0.562, 18.501], [4.625, 4.566, 17.823], [7.942, 4.317, 23.071], [7.191, 6.92, 21.073], [6.473, 0.942, 21.659], [1.753, 6.683, 20.268], [6.458, 1.595, 17.078], [6.703, 2.756, 23.554], [9.334, 6.049, 23.084], [3.859, 0.944, 21.71], [4.06, 6.031, 23.595], [1.592, 7.983, 18.799], [2.735, 1.139, 23.357], [1.949, 2.345, 14.065], [4.069, 6.141, 15.527], [9.653, 7.403, 13.046], [4.58, 0.379, 18.409], [2.826, 10.248, 15.485], [6.158, 5.626, 18.1], [3.297, 5.628, 17.11], [0.75, 6.612, 12.18], [3.25, 7.267, 17.972], [4.925, 8.627, 16.449], [6.884, 5.841, 16.335], [1.958, 4.324, 12.022], [6.822, 9.502, 17.919], [6.95, 9.847, 15.928], [2.875, 8.49, 14.836], [9.445, 6.122, 14.559], [9.81, 0.94, 19.255], [7.059, 1.512, 11.529], [1.762, 4.357, 19.556], [8.621, 8.487, 15.791], [10.144, 2.504, 15.428], [4.208, 0.384, 14.357], [6.023, 4.818, 14.734]]}, "structure_after_r2SCAN": {"cell_angstrom": [10.5, 10.5, 29.0], "elements": "O O O Si O O O Si Si Si O O O O Si O O O O O O O O O O Si Si O O O Si Si O Si O O Si O O O Si Si Si O Si O O Si O O O O O O O O Si O Si O O Si Si O Si O Si Si O Si O O O Hf O O Hf O O Hf O O O Hf O O Hf Hf Hf O O Hf Hf O O O Hf Hf O O O O O O O Hf O Hf Hf Hf O O O O O O O Hf O O Hf O O Hf O Hf O O O Hf Hf O Hf O O O O O O O O Hf Hf O O Po O Ga Ga Ga O O O O O O Po O O Ga O Po O O O Po", "tags": "1001110110101101100000101001101011100010000010100111001000101100001101112212211111121222211122112122221221111212122211112211211111112121122221211111111111111111111111", "positions_angstrom": [[6.267, 9.507, 12.139], [8.244, 7.063, 5.036], [1.873, 1.411, 6.855], [2.336, 3.172, 10.918], [0.114, 7.676, 17.256], [2.253, 6.194, 10.044], [1.326, 9.439, 7.124], [7.193, 5.839, 10.939], [10.189, 2.804, 9.438], [7.905, 9.722, 8.332], [5.137, 2.878, 12.54], [9.821, 8.393, 6.314], [8.528, 6.461, 11.664], [1.214, 3.157, 9.778], [4.308, 3.884, 6.245], [0.852, 10.251, 11.463], [5.934, 2.987, 9.792], [9.495, 9.501, 8.661], [7.973, 9.884, 5.121], [5.726, 4.216, 5.521], [7.394, 2.097, 5.388], [3.8, 10.243, 7.35], [10.117, 1.452, 13.044], [7.485, 3.846, 7.438], [7.427, 5.801, 9.319], [7.238, 3.66, 5.825], [0.405, 1.994, 6.605], [2.663, 1.596, 11.336], [7.076, 4.335, 11.623], [1.698, 5.361, 7.591], [4.254, 7.69, 15.203], [2.68, 9.256, 7.972], [3.654, 3.878, 10.326], [2.399, 10.446, 10.98], [9.689, 1.712, 10.505], [7.784, 0.582, 7.451], [1.443, 4.853, 6.061], [3.001, 4.612, 5.55], [1.662, 4.92, 17.574], [8.394, 4.509, 5.046], [8.338, 4.94, 8.296], [3.43, 1.327, 7.245], [1.965, 6.646, 8.53], [0.536, 7.417, 8.588], [7.242, 10.388, 11.267], [4.382, 4.26, 7.848], [9.317, 4.15, 9.339], [0.031, 8.687, 7.717], [7.431, 8.528, 7.293], [2.387, 9.924, 9.435], [3.454, 9.528, 11.728], [8.792, 10.073, 11.733], [0.649, 3.451, 5.968], [0.347, 5.81, 5.258], [7.094, 9.928, 9.697], [4.195, 2.248, 6.158], [9.213, 5.822, 5.573], [9.158, 5.789, 7.2], [6.295, 2.91, 11.389], [9.852, 1.128, 5.724], [2.928, 9.252, 19.429], [10.016, 0.64, 11.668], [8.248, 0.815, 5.897], [3.086, 7.684, 7.912], [8.273, 8.459, 5.878], [10.147, 2.132, 8.0], [2.148, 5.935, 11.663], [4.509, 3.282, 9.122], [3.798, 1.894, 8.717], [0.522, 1.618, 14.378], [3.413, 6.592, 12.357], [5.936, 6.777, 11.217], [9.13, 0.95, 21.655], [5.207, 9.787, 22.356], [8.27, 6.892, 18.22], [3.933, 2.644, 23.553], [5.406, 6.107, 22.043], [9.409, 7.844, 21.057], [3.086, 1.208, 16.583], [9.154, 6.298, 16.623], [4.663, 3.295, 15.415], [8.38, 1.973, 18.644], [5.53, 2.306, 19.586], [2.826, 7.67, 23.299], [5.768, 7.088, 18.92], [1.038, 4.32, 21.86], [5.3, 2.574, 22.013], [7.76, 0.907, 23.191], [0.368, 6.316, 21.843], [7.104, 4.478, 19.095], [0.872, 0.041, 14.893], [6.562, 0.672, 19.283], [2.586, 4.323, 23.162], [3.387, 9.625, 23.748], [8.878, 3.702, 21.388], [9.157, 4.309, 17.238], [-0.032, 2.518, 22.12], [4.587, 2.344, 17.674], [6.005, 8.056, 22.844], [6.855, 5.895, 23.54], [3.792, 4.227, 21.517], [6.32, 4.293, 21.636], [10.323, 5.217, 19.704], [8.72, 9.428, 23.153], [1.132, 8.265, 22.39], [10.376, 9.655, 16.451], [2.837, 2.392, 18.816], [4.802, 8.086, 12.218], [8.858, 3.896, 19.373], [7.981, 7.529, 22.714], [0.598, 9.892, 19.718], [9.129, 2.577, 23.672], [0.218, 2.446, 19.933], [1.455, 2.653, 23.725], [1.556, 6.079, 23.604], [1.11, 0.661, 22.184], [5.9, 9.334, 20.202], [7.629, 8.103, 19.592], [7.414, 3.326, 14.988], [8.689, 0.407, 16.153], [10.217, 9.757, 21.591], [3.86, 7.697, 21.641], [1.898, 9.449, 17.077], [8.47, 2.501, 16.455], [6.144, -0.036, 23.93], [3.888, 2.12, 13.938], [8.482, 10.021, 19.704], [0.252, 0.745, 17.648], [5.424, 7.689, 14.069], [4.653, 8.696, 18.522], [2.27, 0.497, 18.468], [4.612, 4.488, 17.8], [7.892, 4.221, 23.038], [7.153, 6.819, 21.04], [6.423, 0.846, 21.626], [1.744, 6.555, 20.235], [6.451, 1.515, 17.019], [6.654, 2.66, 23.521], [9.285, 5.953, 23.05], [3.81, 0.848, 21.677], [4.011, 5.935, 23.562], [1.57, 7.909, 18.802], [2.685, 1.044, 23.324], [1.947, 2.269, 14.025], [4.066, 6.08, 15.516], [9.641, 7.349, 13.041], [4.591, 0.291, 18.379], [2.839, 10.157, 15.475], [6.16, 5.544, 18.08], [3.278, 5.557, 17.091], [0.772, 6.642, 12.202], [3.223, 7.194, 17.959], [4.91, 8.573, 16.427], [6.86, 5.74, 16.299], [1.947, 4.317, 12.011], [6.819, 9.413, 17.894], [6.952, 9.796, 15.932], [2.904, 8.429, 14.757], [9.443, 6.085, 14.54], [9.792, 0.854, 19.233], [7.078, 1.496, 11.507], [1.746, 4.298, 19.554], [8.61, 8.432, 15.75], [10.16, 2.444, 15.425], [4.231, 0.32, 14.348], [6.018, 4.723, 14.731]]}, "run_times": ["melt and quench of 2 cells with the learned potential PET-MAD, 64 runs (166 atoms): 2,006 to 6,921 s each on 4 vCPUs (AMD EPYC, Intel Xeon).", "r²SCAN relaxation, 128 runs (166 atoms): 451 to 1,874 s each on 16 vCPUs (AMD EPYC, Intel Xeon).", "HSE06 single point, 4 runs (166 atoms): 658 to 1,834 s each on 16 vCPUs (AMD EPYC, Intel Xeon)."]}